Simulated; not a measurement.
{"material": "amorphous Mg₀.₆Al₀.₄O₀.₇₃N₀.₃₁ on GaN", "family": "amorphous insulators on GaN and silicon carbide", "design": {"channel": "GaN", "host": "Mg", "guest": "Al", "share": 0.4, "nitrogen": 0.3}, "what": "one cell of amorphous Mg₀.₆Al₀.₄O₀.₇₃N₀.₃₁", "formula": "Al26Mg39N20O48", "method": "Quenched from the melt with the learned potential PET-MAD, which also gave the vibrations, and relaxed with its cell in r²SCAN (our DFT code). The gap with vibrations is from one snapshot, so its difference from the gap at rest is noisy. A gap is at Γ. It passes over one filled level for every 20 anions, and up to as many empty ones that are spread over fewer than ten atoms. The optical permittivity is from r²SCAN in VASP.", "check_against_measurements": {"summary": "Barriers for holes were compared with 18 photoemission values from three groups, mostly of simple oxides on GaN. A change of insulator within one group's values was 0.63 eV off, against 1.03 eV for predicting no change, but among the metal oxides alone it was hardly better than predicting no change. Barriers for electrons failed the same check (1.6 eV off, no better than no change), and oxynitrides, the interface's own dipole and the other properties are unchecked.", "properties": {"barrier for holes": {"bar": "missed, with an error in a change of 0.63 eV, where 0.5 was allowed and predicting no change gives 1.03", "least_change_taken_as_resolved": "0.65 eV"}}, "failed": {"barrier for electrons": "an error in a change of 1.63 eV, against a bar of 0.50 and 1.60 for predicting no change"}}, "known_limit": "Against 12 measured cases on GaN and SiC, ten of this method's conduction edges were within about 0.8 eV, as often high as low. MgO's was about 3 eV too low, and that of an oxide of Al and Ti 1.5 eV too high. So a change in the barrier for electrons between insulators was no better than predicting none.", "caveats": ["By our own rule, a cell is partly crystallised if its cations' strongest Bragg peak is over half a perfect crystal's. Glassy ones have 0.15 to 0.4 of it, and some lie between.", "The hybrid's gaps of these glasses can miss those of real films by about 2 eV either way. Silica's is 9.9 eV against a measured 8.9 (Afanas'ev and Stesmans, 2000), and MgO's barriers on GaN are 2.3 eV for holes and 0.1 for electrons, against a measured 1.2 and 2.8 (Supardan and colleagues, 2019)."], "quench_ps": 13.8, "partly_crystallised": false, "density_g_cm3": 2.86, "optical_permittivity_zz": 3.324, "gap_ev": {"r2scan": 2.586, "hse06": 3.362, "dielectric_dependent_pbe0": 4.505, "dielectric_dependent_pbe0_with_vibrations": 4.24}, "cations": {"Al": {"anions_around": 4.038, "median_bond_angstrom": 1.826}, "Mg": {"anions_around": 4.333, "median_bond_angstrom": 2.058}}, "largest_force_left_ev_angstrom": 0.016, "structure_from_learned_potential": {"lattice_angstrom": [[11.632, 0.0, 0.0], [0.0, 11.632, 0.0], [0.0, 0.0, 11.632]], "sites_fractional": [["Mg", 0.2014, 0.714, 0.4861], ["Al", 0.8294, 0.9547, 0.3173], ["Mg", 0.62, 0.1279, 0.7526], ["Mg", 0.1104, 0.385, 0.0171], ["O", 0.1611, 0.4582, 0.2846], ["Al", 0.0116, 0.4314, 0.2753], ["O", 0.735, 0.0529, 0.8617], ["Al", 0.4933, 0.481, 0.5193], ["O", 0.3735, 0.4025, 0.569], ["Mg", 0.8265, 0.7367, 0.4642], ["O", 0.0982, 0.0476, 0.0974], ["Al", 0.2526, 0.7637, 0.7217], ["O", 0.9648, 0.4976, 0.6627], ["O", 0.95, 0.2976, 0.2383], ["Mg", 0.57, 0.4853, 0.7627], ["Mg", 0.408, 0.57, 0.0967], ["Al", 0.1016, 0.179, 0.4879], ["N", 0.4876, 0.6023, 0.4185], ["N", 0.7071, 0.0854, 0.6002], ["O", 0.553, 0.2342, 0.2425], ["Al", 0.2344, 0.7976, 0.2454], ["Al", 0.5356, 0.7846, 0.0438], ["N", 0.6913, 0.5033, 0.2602], ["Mg", 0.324, 0.5459, 0.6593], ["O", 0.9311, 0.2012, 0.9837], ["O", 0.8453, 0.2924, 0.7015], ["Al", 0.6081, 0.9888, 0.9371], ["Mg", 0.6284, 0.3723, 0.1679], ["O", 0.1321, 0.3102, 0.5542], ["Mg", 0.0872, 0.52, 0.7732], ["O", 0.0032, 0.9773, 0.573], ["O", 0.546, 0.3837, 0.4171], ["Mg", 0.7687, 0.1435, 0.998], ["O", 0.7943, 0.1003, 0.2819], ["Al", 0.3511, 0.1158, 0.5843], ["O", 0.2041, 0.081, 0.5573], ["O", 0.816, 0.6565, 0.0429], ["O", 0.0006, 0.4884, 0.1185], ["Mg", 0.1691, 0.2566, 0.7176], ["Mg", 0.0955, 0.9582, 0.4231], ["O", 0.1794, 0.2632, 0.1095], ["Al", 0.5471, 0.5036, 0.3136], ["Al", 0.3681, 0.8753, 0.4899], ["N", 0.9447, 0.892, 0.9536], ["Mg", 0.1664, 0.5889, 0.179], ["Mg", 0.0225, 0.5725, 0.5238], ["Al", 0.6296, 0.8693, 0.3167], ["O", 0.3184, 0.2955, 0.343], ["N", 0.5932, 0.3149, 0.6885], ["O", 0.3832, 0.2402, 0.9604], ["Al", 0.656, 0.1185, 0.2133], ["Mg", 0.9006, 0.1056, 0.6331], ["Al", 0.7189, 0.2638, 0.6062], ["O", 0.8749, 0.6748, 0.3163], ["Al", 0.2359, 0.1187, 0.0608], ["Mg", 0.4442, 0.7216, 0.3094], ["Al", 0.9296, 0.5658, 0.9986], ["N", 0.3477, 0.0878, 0.1648], ["Al", 0.9958, 0.7623, 0.3227], ["O", 0.7589, 0.8649, 0.2122], ["O", 0.1915, 0.5548, 0.5337], ["Mg", 0.1244, 0.0058, 0.6985], ["O", 0.41, 0.4384, 0.7917], ["O", 0.4362, 0.1542, 0.4588], ["Al", 0.371, 0.1248, 0.8535], ["N", 0.1312, 0.3673, 0.8478], ["O", 0.322, 0.6806, 0.2037], ["Mg", 0.852, 0.2328, 0.3683], ["O", 0.9526, 0.1915, 0.4964], ["O", 0.9744, 0.9172, 0.3083], ["Al", 0.5027, 0.7095, 0.5493], ["Al", 0.4345, 0.3232, 0.6913], ["N", 0.6591, 0.8353, 0.9521], ["Mg", 0.6819, 0.6598, 0.9324], ["Al", 0.7214, 0.9123, 0.5904], ["O", 0.508, 0.5763, 0.6371], ["N", 0.8343, 0.8205, 0.6731], ["O", 0.9547, 0.4621, 0.4118], ["Mg", 0.8084, 0.9008, 0.8344], ["O", 0.5309, 0.637, 0.0101], ["N", 0.2548, 0.8692, 0.3801], ["O", 0.423, 0.9824, 0.5836], ["O", 0.5479, 0.7976, 0.2016], ["Mg", 0.5687, 0.0443, 0.4761], ["Mg", 0.9467, 0.3538, 0.561], ["N", 0.3414, 0.7529, 0.5877], ["O", 0.178, 0.8067, 0.9734], ["N", 0.0962, 0.7462, 0.2035], ["O", 0.23, 0.6203, 0.7762], ["O", 0.5776, 0.0144, 0.3051], ["Mg", 0.304, 0.3758, 0.8996], ["Mg", 0.8763, 0.334, 0.0793], ["O", 0.1246, 0.1211, 0.3501], ["N", 0.4987, 0.0343, 0.8341], ["Mg", 0.8054, 0.8367, 0.0549], ["Mg", 0.2854, 0.3683, 0.1991], ["Mg", 0.4696, 0.9695, 0.167], ["Mg", 0.2894, 0.1222, 0.3183], ["O", 0.7097, 0.5858, 0.7839], ["O", 0.5009, 0.8342, 0.422], ["Mg", 0.4786, 0.8934, 0.7283], ["Mg", 0.2335, 0.4097, 0.4562], ["Mg", 0.762, 0.6453, 0.2041], ["O", 0.4574, 0.4471, 0.1962], ["O", 0.8832, 0.4403, 0.9249], ["O", 0.7725, 0.3322, 0.4822], ["Mg", 0.0316, 0.0665, 0.9353], ["O", 0.728, 0.2668, 0.1005], ["Mg", 0.0563, 0.1714, 0.2002], ["N", 0.2417, 0.0475, 0.9129], ["Mg", 0.0585, 0.8855, 0.098], ["Mg", 0.2108, 0.6413, 0.9393], ["O", 0.3487, 0.8296, 0.8148], ["Al", 0.0488, 0.7976, 0.8801], ["Al", 0.4655, 0.2695, 0.364], ["Mg", 0.9635, 0.28, 0.8366], ["N", 0.3405, 0.201, 0.714], ["Mg", 0.7801, 0.4923, 0.4169], ["O", 0.2539, 0.5087, 0.0421], ["N", 0.1042, 0.8286, 0.7322], ["Al", 0.2995, 0.901, 0.9377], ["O", 0.0327, 0.1345, 0.7601], ["Al", 0.7216, 0.6945, 0.6679], ["N", 0.7411, 0.8885, 0.4335], ["Al", 0.9873, 0.8319, 0.6189], ["Mg", 0.4737, 0.1797, 0.085], ["N", 0.6044, 0.8014, 0.6383], ["N", 0.6091, 0.0631, 0.0747], ["N", 0.0217, 0.7475, 0.4843], ["O", 0.0335, 0.6387, 0.9104], ["O", 0.7568, 0.6095, 0.5444], ["O", 0.4088, 0.8672, 0.0398], ["Mg", 0.8305, 0.4638, 0.7579]]}, "structure_after_r2scan": {"lattice_angstrom": [[11.562, 0.028, 0.103], [0.028, 11.706, -0.106], [0.103, -0.106, 11.573]], "sites_fractional": [["Mg", 0.2051, 0.7084, 0.482], ["Al", 0.8295, 0.9516, 0.3188], ["Mg", 0.621, 0.1317, 0.7592], ["Mg", 0.1063, 0.3814, 0.0172], ["O", 0.1586, 0.4511, 0.2828], ["Al", 0.007, 0.4303, 0.2742], ["O", 0.7374, 0.0511, 0.8616], ["Al", 0.4897, 0.483, 0.5186], ["O", 0.3736, 0.4007, 0.5711], ["Mg", 0.8273, 0.7374, 0.4651], ["O", 0.0991, 0.0454, 0.1023], ["Al", 0.2519, 0.7654, 0.7211], ["O", 0.9646, 0.4989, 0.6647], ["O", 0.9389, 0.2998, 0.2361], ["Mg", 0.5676, 0.4877, 0.7637], ["Mg", 0.4104, 0.5602, 0.0939], ["Al", 0.0998, 0.1767, 0.4869], ["N", 0.4846, 0.6007, 0.4176], ["N", 0.7086, 0.0864, 0.6038], ["O", 0.5695, 0.232, 0.2483], ["Al", 0.239, 0.7919, 0.2339], ["Al", 0.5299, 0.7837, 0.0448], ["N", 0.6956, 0.4986, 0.2593], ["Mg", 0.3223, 0.5423, 0.6646], ["O", 0.9336, 0.204, 0.9888], ["O", 0.8471, 0.2924, 0.704], ["Al", 0.6108, 0.9879, 0.9388], ["Mg", 0.6286, 0.3711, 0.1624], ["O", 0.1304, 0.3074, 0.5538], ["Mg", 0.0851, 0.5204, 0.7774], ["O", 0.0063, 0.9763, 0.5696], ["O", 0.5484, 0.3859, 0.4178], ["Mg", 0.7653, 0.1501, 0.9955], ["O", 0.7926, 0.0971, 0.2841], ["Al", 0.3533, 0.1167, 0.5825], ["O", 0.2069, 0.0814, 0.5512], ["O", 0.8146, 0.6581, 0.0427], ["O", 0.9981, 0.4899, 0.1202], ["Mg", 0.1702, 0.2568, 0.7167], ["Mg", 0.0999, 0.9569, 0.4159], ["O", 0.1749, 0.2618, 0.1085], ["Al", 0.5488, 0.5016, 0.3126], ["Al", 0.3694, 0.8758, 0.4869], ["N", 0.9426, 0.8932, 0.9573], ["Mg", 0.1675, 0.5808, 0.1795], ["Mg", 0.0221, 0.5723, 0.5254], ["Al", 0.6273, 0.8651, 0.3203], ["O", 0.3234, 0.2958, 0.3453], ["N", 0.5937, 0.3152, 0.6952], ["O", 0.3878, 0.2457, 0.9583], ["Al", 0.6513, 0.1027, 0.2239], ["Mg", 0.9002, 0.1048, 0.6342], ["Al", 0.7196, 0.2631, 0.6112], ["O", 0.8757, 0.6764, 0.3143], ["Al", 0.236, 0.1189, 0.0646], ["Mg", 0.4416, 0.719, 0.3099], ["Al", 0.9319, 0.5695, 0.0005], ["N", 0.3538, 0.1005, 0.1638], ["Al", 0.9988, 0.759, 0.3206], ["O", 0.7559, 0.8657, 0.2146], ["O", 0.1925, 0.5528, 0.5347], ["Mg", 0.1256, 0.0059, 0.6955], ["O", 0.4062, 0.4411, 0.7923], ["O", 0.4434, 0.1583, 0.4624], ["Al", 0.3706, 0.1282, 0.8549], ["N", 0.1313, 0.3676, 0.8466], ["O", 0.3249, 0.6706, 0.2008], ["Mg", 0.8477, 0.2321, 0.3707], ["O", 0.95, 0.1896, 0.496], ["O", 0.9759, 0.9135, 0.3031], ["Al", 0.5012, 0.7103, 0.5497], ["Al", 0.4349, 0.3234, 0.6931], ["N", 0.6554, 0.8347, 0.9527], ["Mg", 0.6817, 0.6605, 0.9329], ["Al", 0.721, 0.9119, 0.5938], ["O", 0.5044, 0.578, 0.6377], ["N", 0.8353, 0.82, 0.6717], ["O", 0.9535, 0.4615, 0.4138], ["Mg", 0.8112, 0.9002, 0.8351], ["O", 0.5277, 0.6368, 0.0071], ["N", 0.2637, 0.867, 0.3685], ["O", 0.4245, 0.9833, 0.5814], ["O", 0.5447, 0.7973, 0.2017], ["Mg", 0.5728, 0.0455, 0.4825], ["Mg", 0.9471, 0.3542, 0.5617], ["N", 0.3387, 0.7567, 0.5844], ["O", 0.1777, 0.8108, 0.974], ["N", 0.099, 0.7406, 0.1988], ["O", 0.2286, 0.6247, 0.7778], ["O", 0.5695, 0.0078, 0.3111], ["Mg", 0.3024, 0.3777, 0.9021], ["Mg", 0.8673, 0.3438, 0.0712], ["O", 0.1231, 0.1223, 0.3463], ["N", 0.4993, 0.0361, 0.8401], ["Mg", 0.8, 0.8377, 0.0559], ["Mg", 0.2869, 0.3581, 0.1983], ["Mg", 0.4636, 0.9714, 0.1707], ["Mg", 0.2904, 0.1271, 0.3187], ["O", 0.7091, 0.5869, 0.7828], ["O", 0.5044, 0.8268, 0.4249], ["Mg", 0.4791, 0.8972, 0.7289], ["Mg", 0.2335, 0.4066, 0.4574], ["Mg", 0.7642, 0.6404, 0.2044], ["O", 0.4608, 0.4404, 0.1946], ["O", 0.8905, 0.4456, 0.9222], ["O", 0.7721, 0.3326, 0.4875], ["Mg", 0.0352, 0.0665, 0.938], ["O", 0.7118, 0.298, 0.0457], ["Mg", 0.0486, 0.1737, 0.1976], ["N", 0.2411, 0.0509, 0.9146], ["Mg", 0.0521, 0.8864, 0.1055], ["Mg", 0.2124, 0.6447, 0.9431], ["O", 0.3483, 0.833, 0.8137], ["Al", 0.0496, 0.7999, 0.8825], ["Al", 0.4719, 0.2695, 0.3655], ["Mg", 0.9645, 0.2797, 0.8376], ["N", 0.3416, 0.2006, 0.7145], ["Mg", 0.7775, 0.4894, 0.4198], ["O", 0.2537, 0.5054, 0.0383], ["N", 0.1033, 0.8315, 0.7326], ["Al", 0.2979, 0.9047, 0.9384], ["O", 0.0332, 0.1342, 0.759], ["Al", 0.7208, 0.695, 0.6685], ["N", 0.7401, 0.8894, 0.4358], ["Al", 0.9902, 0.8326, 0.617], ["Mg", 0.4839, 0.1827, 0.0773], ["N", 0.6039, 0.801, 0.6408], ["N", 0.6171, 0.0634, 0.0779], ["N", 0.0255, 0.7462, 0.4815], ["O", 0.0349, 0.6423, 0.9133], ["O", 0.7573, 0.6107, 0.5434], ["O", 0.4008, 0.8671, 0.0464], ["Mg", 0.8302, 0.4632, 0.7611]]}, "run_times": ["r²SCAN and HSE06 on the channel's crystal in our DFT code (4 atoms): 11 s on 16 vCPUs (Intel Xeon).", "melt, quench and vibrations of the glass with PET-MAD, 6 runs (133 atoms): 1,603 to 4,838 s each on 4 vCPUs (AMD EPYC, Intel Xeon).", "r²SCAN relaxation of the glass in our DFT code, 6 runs (133 atoms): 153 to 515 s each on 16 vCPUs (Intel Xeon).", "levels of the glass in our DFT code, once with HSE06 and twice with dielectric-dependent PBE0, 6 runs (133 atoms): 308 to 2,222 s each on 16 vCPUs (Intel Xeon).", "melt and quench of the insulator on the channel with PET-MAD, 10 runs (319 atoms): 1,259 to 1,819 s each on 16 vCPUs (AMD EPYC, Intel Xeon).", "r²SCAN relaxation of the stack in our DFT code, 10 runs (409 atoms): 436 to 784 s each on 16 vCPUs (Intel Xeon)."]}